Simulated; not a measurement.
{"fragment": "SiHF2", "formula": "SiHF2", "face": "tetragonal MoSi₂(110)", "about": "Part of a network of reactions for the thermal atomic layer deposition of MoSi2 on itself. The slab was cut from the crystal at rev-vdW-DF2's lattice (a = 3.215, c = 7.867 Å), and is 6.8 Å thick, with its lowest 50% of atoms held and Mo and Si outermost. In rev-vdW-DF2 its surface energy is 8% above that of the lowest face that was tried, (112), at chemical potentials midway between those of the film's equilibria with its two neighbouring solids. In rev-vdW-DF2's tests of this slab with Cl, CO and an adatom, a finer k-mesh than the energies' moved an energy of adsorption by up to 0.005 eV (0.2%), a wider cell (where the site was the same) by 0.007 eV (0.3%), and more held layers by 0.04 eV (2.1%), where the percentages are of those energies' mean size. The film is taken to be this form of the crystal, though it may grow in another, or be amorphous.", "method": "Plane-wave PAW DFT. rev-vdW-DF2 made the structures and vibrations, from starts that learned potentials proposed, and r²SCAN+rVV10, optB88-vdW and RPBE are single points on those structures. optB88-vdW is close kin to rev-vdW-DF2, so their agreement shows little, and RPBE has no dispersion, so it binds large fragments too weakly. A star marks what is adsorbed. Each fragment is alone in its cell on a clean face, where a film that grows is crowded and rough. Energies are electronic, with no zero-point energy unless they say so. The slab is Mo28Si56, with its lowest 42 atoms held, in a cell of 1.25 nm² by 22.5 Å, with a dipole correction. Its k-mesh is 2×2 shifted for structures and 3×3 for energies, which are extrapolated from a Gaussian smearing of 0.2 eV. Each energy had a search for lower electronic states. rev-vdW-DF2's also tested for a magnet, and the other methods have spin only where it found one. Free molecules and solids were relaxed in rev-vdW-DF2 too, in cells and meshes of their own, and each method has one cutoff for them and the slab. Atoms count as bonded within 1.22 times the sum of their covalent radii plus 0.1 Å, and hollows of different stacking aren't told apart. Wavenumbers are with the slab held still, so by the reduced mass the stretch of a bond to one of its atoms is too low, by up to about half where that atom is much the lighter.", "search": "The learned potential PET-MAD relaxed 112 starts, which were made by docking it at random sites. It then tried 64 changes to the lowest. Another learned potential relaxed 144 more starts. DFT relaxed 5 of the proposed structures.", "known_errors": ["Against 9 binding energies of H, O and small molecules on Ru, Rh and Ir, derived from measurements, the mean absolute error was 0.33 eV (29% of the mean size) in rev-vdW-DF2, 0.49 (43%) in r²SCAN+rVV10, 0.33 (29%) in optB88-vdW and 0.29 (25%) in RPBE. In rev-vdW-DF2, all of them were too strong. RPBE's error is mostly that of NH₃ and two alkanes, which it binds too weakly or not at all. In rev-vdW-DF2, 7 differences between them of over 0.2 eV (0.61 on average) were 25% off, and 100% had the right sign. So rev-vdW-DF2 missed our pass mark (0.2 eV and 25%, with differences under 50% off and 85% right in sign). Trends between faces are barely tested. No measured case had a halogen, a precursor or a large ligand, or was on Mo or a compound.", "A random 75 early fragments were searched again, about three times as hard and from another seed. In rev-vdW-DF2 that found a state over 0.1 eV lower (3% of a mean formation energy) in 6 of them, by at most 0.8 eV. The larger ones among them had had about 50 to 65 starts on PET-MAD, where later ones have 112."], "first_starts_that_became_something_else_on_PET-MAD": {"SiF2* + H*": 2, "SiHF* + F*": 2}, "formation_energy_eV": {"reaction": "2 HF(g) + SiH4(g) → SiHF2* + 2.5 H2(g)", "rev-vdW-DF2": -3.47, "r²SCAN+rVV10": -3.67, "optB88-vdW": -3.51, "RPBE": -2.68, "range": "0.99 eV, 30% of their mean size (0.20 eV without RPBE)", "signs": "agree"}, "in_rev-vdW-DF2": {"bonded": "Si to 1 Mo and 2 Si; H to 1 Mo", "bonds_to_the_slab_Å": {"Si2–Si(s)": [2.34, 2.93], "Si2–Mo(s)": [2.51], "H3–Mo(s)": [1.83]}, "own_bonds_Å": {"F1–Si2": 1.61, "Si2–H3": 1.7, "Si2–F4": 1.61}, "bader_charge_e": -0.35, "bader_charges_e": {"F1": -0.86, "Si2": 1.87, "H3": -0.51, "F4": -0.86}, "work_function_eV": {"clean": 4.45, "with_it": 4.92}, "d_band_centre_of_the_bonded_atoms_when_clean_eV": -0.11, "largest_move_of_a_slab_atom_Å": 0.26, "wavenumbers_cm-1": "52 103 113 174 191 273 363 522 803 839 1094 1528", "poses_and_their_eV_above_it_on_the_structures_mesh": [["Si to 1 Mo and 2 Si; H to 1 Mo", 0.0], ["Si to 1 Mo and 1 Si; H to 1 Mo", 0.0], ["Si to 1 Mo and 1 Si; H to 1 Mo", 0.08]], "structure_Å": "F1 0.00 0.00 3.02; Si2 1.17 0.47 2.01; H3 0.74 2.10 1.77; F4 2.41 0.71 3.02; Si(s) 1.77 -0.84 0.17; Si(s) -0.85 -0.19 0.00; Mo(s) 0.87 1.87 -0.04"}, "run_times": ["a search for a fragment's poses with the learned potential PET-MAD (88 atoms): 593 s on 16 vCPUs (AMD EPYC).", "relaxations with a learned potential, and not DFT (88 atoms): 15 s on one shared H100.", "rev-vdW-DF2 relaxation of a slab, 6 runs (84 to 88 atoms): 23 to 172 s each on 16 vCPUs (AMD EPYC, Intel Xeon).", "rev-vdW-DF2 single point on a slab, with a search for lower electronic states, 4 runs (84 to 88 atoms): 35 to 430 s each on 16 vCPUs (AMD EPYC, Intel Xeon).", "r²SCAN+rVV10 single point on a slab, with a search for lower electronic states, 2 runs (84 to 88 atoms): 235 to 251 s each on 16 vCPUs (Intel Xeon).", "optB88-vdW single point on a slab, with a search for lower electronic states, 2 runs (84 to 88 atoms): 45 to 63 s each on 16 vCPUs (AMD EPYC, Intel Xeon).", "RPBE single point on a slab, with a search for lower electronic states, 2 runs (84 to 88 atoms): 69 to 101 s each on 16 vCPUs (Intel Xeon).", "rev-vdW-DF2 force constants of an adsorbate by finite differences in the DFT code (88 atoms): 440 s on 16 vCPUs (AMD EPYC)."]}